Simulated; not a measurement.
{"formula": "CaY2", "space_group": "P-3m1", "property": "plasma frequency and Fermi velocity", "method": {"name": "r²SCAN", "program": "The DFT code and BoltzTraP2 26.3.1", "known_error": "In our tests on 28 metals, its plasma frequencies missed the measured ones by 13% in the median and were mostly too high, most of all in the magnets Fe and FeSn, at 1.7 and 2.6 times the measured."}, "notes": ["BoltzTraP2 interpolated the bands from 299 irreducible k-points. The sums over the Fermi surface are at 300 K, without spin–orbit coupling. The plasma frequency is Drude's, unscreened. All electrons are taken to have one mean free path λ, which isn't calculated. Correlations that make electrons heavier are left out.", "These are the figures of the magnetic order that is given, and can change much with that order.", "The remaining notes are on the crystal's structure and ground state.", "r²SCAN can give a metal moments that are too large, or that the real one lacks, and can choose the wrong order."], "caution": "The crystal's structure or ground state is in some doubt; see the notes after the results.", "structure": {"cell": {"a": 3.684, "c": 9.226}, "sites": [["Ca", "1a", 0, 0, 0], ["Y", "2d", "1/3", "2/3", 0.3469]], "relaxed_in": "r²SCAN", "starting_structure": "a calculated one from the Alexandria database"}, "values": {"plasma_frequency_eV": 1.72, "rms_fermi_velocity_1e5_m_per_s": 2.66, "resistivity_times_mean_free_path_1e-16_ohm_m2": 45.3, "lowest_plasma_frequency_eV": 0.6, "highest_plasma_frequency_eV": 2.07, "resistivity_times_mean_free_path_along_best_axis_1e-16_ohm_m2": 31.6, "resistivity_times_mean_free_path_along_worst_axis_1e-16_ohm_m2": 331}, "ground_state": {"method": "r²SCAN", "program": "dft", "energy_above_hull_meV_per_atom": 74, "magnetic_order": "antiferromagnetic"}, "notes_on_the_results": {"notes": ["The plasma frequency is 2.07 eV in the ab plane and 0.60 along c, with a root mean square of 1.72. On their own k-mesh, these sums have 0.58 states per eV and atom at the Fermi level.", "The resistivity times λ is 31.6 × 10⁻¹⁶ Ω m² in the ab plane and 331 along c, with a harmonic mean of 45.3.", "The remaining notes are on the crystal's structure and ground state.", "Another structure of this formula, one built by analogy in space group C2/m, lies 21 meV per atom below the crystal."]}, "run_times": {"this_property": ["r²SCAN single point with band energies, 5 runs (6 atoms, 441 k-points, spin-polarised): from 18 s (bands at 48 k-points) to 34 s (bands at 320 k-points) on 16 vCPUs (Intel Xeon), summing to 2.1 min.", "BoltzTraP2, band interpolation and Boltzmann transport, 3 runs (6 atoms): from 5 s (18 bands, 48 irreducible k-points) to 5 s (16 bands, 299 irreducible k-points) on 4 vCPUs (Intel Xeon), summing to 15 s.", "Together these used 34 vCPU-minutes."]}}